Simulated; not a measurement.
{"formula": "BaGe2O5", "space_group": "Cmce", "property": "point defect", "of": {"defect": "As on Ge's site", "site": ["Ge", "8f", 0, 0.1721, 0.8176]}, "method": {"name": "r²SCAN supercell at one k-point, searched from several starting structures in PBEsol, corrected for its size, and set against HSE06's band edges", "program": "VASP 6.6.1, with our DFT code for the band edges and the permittivity, and pydefect 0.10.1 for the correction", "known_error": "Twenty donors' levels were 0.15 eV from measured ones on average, but the seven deeper than 0.1 eV were 0.4 off and the worst 1.4; formation energies were 0.5 eV off for Schottky and Frenkel pairs, nearly all in halides, and a like calculation of neutral oxygen vacancies was 0.8 eV off."}, "notes": ["The remaining notes are on the crystal's structure and ground state.", "The measured crystal that matches it was made under high pressure, and may be only metastable at normal pressure.", "The gap in r²SCAN is typically 20 to 30% too narrow, by our tests."], "caution": "Some of these results are doubtful; see the notes after them.", "structure": {"cell": {"a": 5.546, "b": 9.874, "c": 14.359}, "sites": [["Ba", "8f", 0, 0.1629, 0.0806], ["Ge", "8f", 0, -0.0041, 0.359], ["Ge", "8f", 0, 0.1721, 0.8176], ["O", "8e", 0.25, 0.2536, 0.25], ["O", "8f", 0, -0.0055, 0.2386], ["O", "8f", 0, 0.1676, 0.3989], ["O", "16g", 0.2437, 0.0903, 0.9063]], "relaxed_in": "r²SCAN", "starting_structure": "a measured one from the Crystallography Open Database"}, "values": {"host_band_gap_eV": 3.91, "stable_charges": null, "transition_levels": [{"charges": "+1/0", "above_valence_band_eV": null, "below_conduction_band_eV": null}, {"charges": "0/-1", "above_valence_band_eV": null, "below_conduction_band_eV": null}], "formation_energy_with_fermi_level_at_valence_band_top_eV": {"+1": -1.49, "0": null, "-1": 4.83}, "formation_energy_with_fermi_level_in_mid_gap_eV": null, "growth_for_these_energies": {"favours_the_defect": "most", "chemical_potentials_from_elements_at_0_K_eV": {"As": 0.0, "Ge": -0.76}, "in_equilibrium_with": ["the phases into which the crystal would decompose, in its place", "elemental As", "solid BaGe₄O₉ from the Materials Project", "solid Ba₃(AsO₄)₂ from the Materials Project"]}, "unpaired_electrons": {"+1": 0, "0": 1, "-1": 0}}, "ground_state": {"method": "r²SCAN", "program": "our DFT code", "energy_above_hull_meV_per_atom": 29, "magnetic_order": "none"}, "notes_on_the_results": {"notes": ["Charges from +1 to −1 were calculated, in a supercell of 96 atoms whose images lie 9.7 Å apart. There, at one mean-value k-point, away from Γ, VASP relaxed ten defect structures with PBEsol, and then, with r²SCAN, the best at each charge that the defect held. A relaxation stops, often at its first step in the second functional, once it is predicted to gain under 4 meV more in the first or 8 meV in the second, and that gain is counted. One that runs out of steps may have up to 50 meV left. The size correction (after Kumagai and Oba) uses a static permittivity of 11.1 to 14.9 by axis. Of two sites it is on the one that is lowest at a charge of +1, by 0.00 eV in PBEsol. Its other charges were started only there, and on another site its levels may differ.", "Aligned by the mean electrostatic potential, HSE06's valence-band top lies 0.86 eV below r²SCAN's, and its conduction-band bottom 0.31 eV above r²SCAN's, whose gap is 2.74 eV with the supercell's settings. Unless it is said below, a deep level stays put while those edges move, so its depth changes by that edge's shift.", "The charges' crossing (+1/−1) lies 3.16 eV above the valence-band top.", "At a charge of +1, it has 6 O at 1.79 to 1.96 Å, where Ge had 6 O at 1.83 to 2.02 Å. At a charge of −1, it has 3 O at 1.84 to 1.87 Å, where Ge had 6 O at 1.83 to 2.02 Å (of which 3 O are now 2.40 to 2.52 Å away). At a charge of 0 the defect has the localised electron. 30% of its orbital is on one As, with 47% in all on five O nearby. The As's 6 bonds to O, of 1.79 to 1.96 Å, lengthen by between 0.02 and 0.26 Å.", "These energies put the crystal 29 meV per atom above its competing phases of other formulas, which is within the functional's error, so it is taken as level with them, which narrows the chemical potentials' range or fixes them.", "The following capture's numbers are only for information, and aren't settled, since the energy of one of its two charges isn't. At a charge of 0 the defect can capture a hole from the valence-band top, which frees 2.84 eV. The atoms then move, by 3.0 amu^½ Å in mass-weighted distance, and give 1.47 eV to phonons, so the emission peaks at 1.37 eV. Of that relaxation, 0.31 eV is the correction for the cell's size, mostly for the ions' polarisation beyond it. The motion and its forces are only those within the cell. By the forces that set off that motion, the phonons' mean energy is 62 meV, and so the Huang–Rhys factor is 24. That makes the band 0.71 eV wide at half its height in the cold, and 0.78 eV at 300 K. The two states' parabolas cross 0.32 eV up, which is the classical barrier to capture without light. Any error in HSE06's gap passes into these energies.", "At a charge of 0 the electron is loosely trapped. In our tests such ones came out up to 1.1 eV deeper than in HSE06, so that charge's energy and levels aren't settled. That charge may be the lowest in mid-gap, so the energy there isn't settled.", "These numbers aren't settled, and are only for information. The charges that came out stable are +1, 0 and −1. With the Fermi level at the valence-band top, the formation energy came out at 1.36 eV at a charge of 0. A localised carrier's energy is from an orbital of the distorted cell without it, and moves with its band edge from r²SCAN to HSE06. Counted from the valence-band top, the runs put the level (+1/0) at 2.84 eV and the level (0/−1) at 3.48 eV. In mid-gap the formation energy came out at 0.47 eV.", "O₂ is taken as no richer than at 1000 K and 1 bar, and all else is at 0 K. With the Fermi level less than 1.49 eV above the valence-band top its energy is below zero, so it would form until it had pushed the Fermi level back.", "Only the nearest neighbours are listed, so longer bonds may be left out. HSE06 often makes so wide a gap too narrow, by a few tenths of an eV or, in the widest, by over 2 eV, so levels may lie further from one edge or both than is given, and one just inside the true gap may be missed. The edges' error also passes into the formation energies of charged states, and of those with a shallow or localised carrier."]}, "run_times": {"this_property": ["Our DFT code, r²SCAN single point (32 atoms, 32 k-points): 18 s on 4 vCPUs (AMD EPYC).", "Our DFT code, HSE06 single point (32 atoms, 32 k-points): 2.7 min on 16 vCPUs (AMD EPYC).", "Our DFT code, r²SCAN single point with band energies (32 atoms, 54 k-points, bands at 4 k-points): 33 s on 4 vCPUs (AMD EPYC).", "Our DFT code, r²SCAN DFPT Γ-point phonons, permittivity and Born charges with their ground state (32 atoms, 50 k-points, further k-points of its own for the field's response): 3.4 min on 16 vCPUs (AMD EPYC).", "pydefect, finite-size charge corrections, 15 runs: 2 to 4 s each on 4 vCPUs (AMD EPYC), summing to 34 s.", "Its runs, timed or not, include those on the perfect crystal, and any on an element, but not those behind its hull of competing phases."]}}